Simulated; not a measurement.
{"formula": "Ce2Br2Cl3", "space_group": "C2/m", "property": "effective masses", "method": {"name": "r²SCAN+U without spin–orbit coupling or phonons, as the bare bands' conductivity masses, averaged over each edge's carriers at 300 K", "program": "The DFT code and BoltzTraP2 26.3.1"}, "notes": ["A carrier's mass is the harmonic mean over directions.", "The distance to the next band is the least at one k-point, among the states within 0.1 eV of the edge.", "The masses are averaged over magnetic domains.", "The moments are held in their order, which a real crystal may have lost at 300 K. Another order, even of nearly the same energy, can halve or double a heavy mass.", "Values are capped at 50 mₑ. A heavier mass is only rough, and the interpolation's noise can make it far too light.", "These masses can depend strongly on the U, and with the same U two codes differed by a quarter in one of our tests. Real carriers in such a crystal may hop as small polarons, which are left out.", "The remaining notes are on the crystal's structure and ground state.", "In our tests on UO₂, CeO₂ and CeF₃, the gap in r²SCAN+U was about 1 to 3 eV too narrow (against the measured gaps in Chen and Kaltsoyannis, J. Phys. Chem. C 126, 11426, 2022; Lukens et al., Chemical Science, 2023; and Itoh et al., Journal of Luminescence, 2009).", "r²SCAN+U can choose the wrong magnetic order, or give one to a crystal that really has none."], "caution": "Some of these results are doubtful; see the notes after them.", "structure": {"cell": {"a": 11.225, "b": 4.473, "c": 8.153, "beta": 111.09}, "sites": [["Ce", "4i", 0.3435, 0, 0.7819], ["Br", "4i", 0.3488, 0, 0.1859], ["Cl", "2a", 0, 0, 0], ["Cl", "4i", 0.1307, 0, 0.4376]], "relaxed_in": "r²SCAN+U (U = 1 eV on Ce)", "starting_structure": "a calculated one from the Alexandria database"}, "values": {"electron_mass_mₑ": "over 50", "electron_masses_by_direction_mₑ": {"at 7° from the normal to the ab plane": "over 50", "at 7° from a": "over 50", "along b": "over 50"}, "electron_density_of_states_mass_mₑ": 26, "effective_density_of_conduction_states_at_300_K_per_cm3": 3.3e+21, "distance_to_the_next_conduction_band_of_its_spin_eV": 0.25, "hole_mass_mₑ": 17, "hole_masses_by_direction_mₑ": {"at 23° from [101]": 8.2, "along b": 32, "at 4° from [10−1]": 43}, "hole_density_of_states_mass_mₑ": 15, "effective_density_of_valence_states_at_300_K_per_cm3": 1.4e+21, "distance_to_the_next_valence_band_of_its_spin_eV": 0.8}, "ground_state": {"method": "r²SCAN+U", "program": "dft", "energy_above_hull_meV_per_atom": 0, "magnetic_order": "antiferromagnetic"}, "notes_on_the_results": {"notes": ["Electrons: 140 mₑ at 7° from the normal to the ab plane, 670 at 7° from a and 700 along b, with a harmonic mean of 300. Their density-of-states mass, with all bands and valleys, is 26.1 mₑ. At the edge's own wavevector, the next band of its spin lies 0.50 eV higher. Among the states within 0.1 eV of the edge, that vertical distance falls to about 0.25 eV.", "The gap of these bands, 0.43 eV, is well under HSE06's, 1.11, so their edges may be other states than the real ones, or have other shapes.", "The conduction band may be cerium's 4f, which r²SCAN misplaces.", "The magnetic cell is twice as large as the crystal's primitive cell. That folds the bands, so the next band can be the same one, brought from another wavevector."], "on_the_method": {"known_error": "We have no test on magnets or on bands as narrow as its electrons' and holes', whose masses depend strongly on the functional and the U, and whose real carriers often hop as small polarons."}}, "run_times": {"this_property": ["r²SCAN+U single point with band energies, 5 runs (14 atoms, 120 k-points, spin-polarised): from 41 s (bands at 82 k-points) to 3.8 min (bands at 320 k-points) on 16 vCPUs, summing to 8.7 min.", "BoltzTraP2, band interpolation and Boltzmann transport (14 atoms, 6 bands, 352 irreducible k-points): 4 s on 4 vCPUs (AMD EPYC).", "Together these used 2.3 vCPU-hours."]}}